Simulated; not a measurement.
{"material": "P4/mmm BaNb₇O₉(001) on Pm-3m TbMg(100)", "family": "joints between two conductors", "design": {"substrate": "TbMg", "film": "BaNb7O9", "fit": 1}, "method": "One abrupt interface between two stoichiometric slabs in vacuum, at 0 K, with the film strained to the substrate. Indices are on the axes of each space group's standard setting. Each crystal was relaxed beforehand in r²SCAN+rVV10 in VASP. The learned potential PET-MAD ranked its faces and endings, and with D3 chose the arrangement, and but for magnetic metals and some other magnets set the film's thinning and inner displacements and each slab's far face, which DFT holds as they are. r²SCAN+rVV10 in our DFT code (PAW, 480 eV, dipole correction) relaxed up to 6 Å on each side of the interface, and the same atoms of each slab alone, for up to three pairs of endings. The values are those of the pair with the highest work of separation less the cost of its two cuts, which is the potential's less what the bare slabs gain in DFT.", "check_against_measurements": {"summary": "The works were compared with published values for 30 pairs. The 6 pairs of solid elements, whose values rest on estimated surface energies, were 0.27 J/m² off (root mean square), but the 24 of a metal on a carbide, nitride or boride, mostly measured as liquid drops and then raised by 28% (the median by which the solid metals' calculated surface energies exceed their liquids' measured surface tensions), were 1.3 J/m² too high on average, and their differences hardly beat predicting none (1.15 against 1.26 J/m²). The work functions of 41 faces, nearly all of elements, were 0.31 eV off, and 0.11 eV too low on average. Works between other compounds, and the distance, are unchecked. About a fifth of the library was added after this comparison: most of its magnets, ordered alloys and semimetals, every crystal of over 24 atoms, and those with Pr, Nd or a noble gas.", "properties": {"work of separation": {"bar": "missed, with an error in a change of 1.18 J/m², against a bar of 0.45 and 1.44 for predicting no change", "least_change_taken_as_resolved": "1.45 J/m²"}, "contact potential": {"bar": "missed, with an error in a change of 0.41 eV, against a bar of 0.30 and 0.82 for predicting no change", "least_change_taken_as_resolved": "0.45 eV"}}}, "known_limit": "Where our DFT code holds a lanthanide's 4f shell in the core, it uses pslibrary's PAW files with an added f projector. That projector was set by agreement with VASP, so a repeat in VASP isn't wholly independent.", "warnings": ["The 4f electrons of Tb are held in the core, as for a trivalent atom, by pslibrary's PAW files with an added f projector that was set by agreement with VASP.", "Nothing tests how far the two crystals would react in time, or whether this interface could be grown. Other faces, endings or oxygen contents can give very different values."], "substrate": {"formula": "TbMg", "space_group": "Pm-3m", "lattice_lengths_A": [3.788, 3.788, 3.788], "face": "(100)", "cells_in_the_ending": 1, "outer_planes_before_relaxing": "Tb, Mg at 1.9 Å", "on_the_relaxed_bare_face": "each element's outermost atom lies at a depth of 0.0 Å for Tb and 1.8 Å for Mg", "bare_work_function_eV": 2.91}, "film": {"formula": "BaNb7O9", "space_group": "P4/mmm", "lattice_lengths_A": [4.191, 4.191, 12.408], "face": "(001)", "cells_in_the_ending": 1, "outer_planes_before_relaxing": "NbO₂, Nb₂O at 2.1 Å", "on_the_relaxed_bare_face": "each element's outermost atom lies at a depth of 0.0 Å for O, 0.1 Å for Nb and 10.2 Å for Ba", "note": "The lattice lengths are the unstrained crystal's, and the bare levels the strained film's.", "bare_work_function_eV": 3.12}, "fit": "4 cells of BaNb₇O₉(001) on 5 of TbMg(100), with [010] along [012], in 71.8 Å² and 108 atoms; the film is strained by +1.1% and +1.1% in the plane and −0.5% along its normal", "values": {"work_of_separation_J_per_m2": 2.4, "shortest_distance_across_A": 2.26, "contact_potential_eV": 0.22}, "standard_errors": {}, "definitions": {"work_of_separation_J_per_m2": "The energy to part the interface into two relaxed slabs, with the film still strained.", "shortest_distance_across_A": "The shortest distance between an atom of the substrate and one of the film.", "contact_potential_eV": "The film's work function less the substrate's, on the bare faces that join."}, "search": ["the learned potential PET-MAD, with D3's dispersion, relaxed 32 placings of 4 pairs of endings, and has a work of separation of 2.42 J/m² for this one", "TbMg ends, before relaxing and in one cell of its face, in Tb, Mg at 1.9 Å", "BaNb₇O₉ ends, before relaxing and in one cell of its face, in NbO₂, Nb₂O at 2.1 Å", "the potential has no spin, and was given Y in place of Tb"], "other_endings": ["in the same DFT with BaNb₇O₉ ending in BaO, NbO₂ at 2.0 Å, which ranks 0.85 J/m² behind: contact potential −1.61 eV and work of separation 1.59 J/m², with a bare work function of 1.30 eV for BaNb₇O₉ and O–Tb nearest across (its joined cell's furthest atom, of Tb, moved 1.08 Å)", "in the same DFT with TbMg ending in Mg, Tb at 1.9 Å, which ranks 1.09 J/m² behind: contact potential −0.47 eV and work of separation 1.32 J/m², with a bare work function of 3.59 eV for TbMg and O–Mg nearest across (its joined cell's furthest atom, of Mg, moved 1.01 Å)"], "bonding": "shortest distance across 2.26 Å (O–Tb, the film's atom first); contacts within 1.17 times their covalent radii and 0.7 Å of both atoms' shortest: O–Tb 11.1 per nm² at 2.26–2.36 Å", "structure": {"cell_A": [[3.788, 7.577, 0.0], [-7.577, 3.788, 0.0], [0.0, 0.0, 40.32]], "symbols": "Mg Tb Mg Tb Mg Tb Mg Tb Mg Tb Mg Tb Mg Tb Mg Tb Mg Tb Mg Tb Mg Tb Mg Tb Mg Tb Mg Tb Mg Tb Mg Tb Mg Tb Mg Tb Mg Tb Mg Tb Ba O O O Nb Nb Nb O Nb O O O Nb Nb Nb O O Ba O O O Nb Nb Nb O Nb O O O Nb Nb Nb O O Ba O O O Nb Nb Nb O Nb O O O Nb Nb Nb O O Ba O O O Nb Nb Nb O Nb O O O Nb Nb Nb O O", "substrate_atoms": 40, "positions_from_the_learned_potential_A": [[-1.89, 5.68, 7.25], [-3.79, 3.79, 9.2], [-1.89, 5.68, 11.12], [-3.79, 3.79, 13.0], [-1.89, 5.68, 14.89], [-3.72, 3.81, 16.84], [-1.76, 5.99, 18.82], [-3.62, 4.1, 20.5], [-1.89, 9.47, 7.25], [-3.79, 7.58, 9.2], [-1.89, 9.47, 11.12], [-3.79, 7.58, 13.0], [-1.89, 9.47, 14.89], [-3.82, 7.66, 16.84], [-1.58, 9.32, 18.82], [-4.14, 7.74, 20.49], [-5.68, 5.68, 7.25], [3.79, 7.58, 9.2], [-5.68, 5.68, 11.12], [0.0, 0.0, 13.0], [-5.68, 5.68, 14.89], [-3.76, 11.29, 16.84], [-5.68, 5.68, 18.59], [-7.22, 3.61, 20.49], [1.89, 5.68, 7.25], [-0.0, 3.79, 9.2], [1.9, 5.68, 11.12], [-0.0, 3.79, 13.0], [1.89, 5.68, 14.89], [-0.08, 3.77, 16.84], [1.59, 5.83, 18.82], [-0.16, 3.48, 20.5], [-1.89, 1.89, 7.25], [-0.0, 7.58, 9.2], [-1.89, 1.89, 11.12], [-0.0, 7.58, 13.0], [-1.89, 1.89, 14.89], [-0.0, 7.58, 16.66], [-2.02, 1.59, 18.83], [0.0, 7.57, 21.45], [-3.78, 9.47, 32.95], [-4.73, 2.83, 33.07], [-6.62, 3.79, 31.16], [-1.89, 8.52, 31.16], [-4.73, 2.84, 31.04], [-6.62, 3.78, 29.06], [-1.88, 8.53, 29.06], [-3.78, 9.46, 28.98], [-4.74, 2.84, 27.01], [-6.62, 3.79, 26.92], [-1.89, 8.52, 26.94], [-3.78, 9.47, 24.91], [-6.71, 3.83, 24.79], [-1.92, 8.47, 24.83], [-4.87, 2.75, 22.86], [-6.74, 3.76, 22.68], [-1.83, 8.38, 22.68], [-5.68, 5.68, 32.95], [-2.84, 6.62, 33.07], [-4.73, 7.58, 31.16], [-3.78, 4.73, 31.16], [-2.83, 6.63, 31.04], [-4.72, 7.57, 29.06], [-3.78, 4.74, 29.06], [-5.68, 5.68, 28.98], [-2.84, 6.61, 26.9], [-4.74, 7.57, 26.92], [-3.8, 4.73, 26.93], [-5.68, 5.68, 24.87], [-4.64, 7.52, 24.79], [-3.78, 4.74, 24.8], [-2.75, 6.49, 22.85], [-4.61, 7.6, 22.68], [-3.76, 4.61, 22.69], [0.01, 7.58, 32.95], [-0.95, 0.93, 33.07], [-2.83, 1.89, 31.16], [1.9, 6.62, 31.16], [-0.94, 0.94, 31.04], [-2.83, 1.89, 29.06], [1.91, 6.63, 29.06], [0.01, 7.57, 28.98], [-0.93, 0.95, 26.9], [-2.84, 1.89, 26.94], [1.9, 6.63, 26.94], [0.0, 7.57, 24.92], [-2.79, 1.88, 24.84], [1.93, 6.68, 24.83], [-1.03, 1.08, 22.85], [-2.97, 1.83, 22.7], [1.84, 6.76, 22.69], [-1.89, 3.79, 32.95], [0.95, 4.72, 33.07], [-0.94, 5.68, 31.16], [0.01, 2.84, 31.16], [0.95, 4.73, 31.04], [-0.94, 5.67, 29.06], [0.01, 2.84, 29.06], [-1.89, 3.78, 28.98], [0.96, 4.73, 27.01], [-0.94, 5.67, 26.94], [0.01, 2.84, 26.93], [-1.89, 3.78, 24.92], [-0.99, 5.69, 24.83], [0.0, 2.82, 24.8], [1.1, 4.82, 22.86], [-0.8, 5.74, 22.7], [-0.02, 2.96, 22.69]], "relaxed_positions_A": [[-1.89, 5.68, 7.25], [-3.79, 3.79, 9.2], [-1.89, 5.68, 11.12], [-3.79, 3.79, 13.0], [-1.89, 5.68, 14.89], [-3.7, 3.83, 16.8], [-1.74, 5.98, 18.77], [-3.64, 4.18, 20.41], [-1.89, 9.47, 7.25], [-3.79, 7.58, 9.2], [-1.89, 9.47, 11.12], [-3.79, 7.58, 13.0], [-1.89, 9.47, 14.89], [-3.82, 7.67, 16.8], [-1.59, 9.32, 18.77], [-4.17, 7.72, 20.41], [-5.68, 5.68, 7.25], [3.79, 7.58, 9.2], [-5.68, 5.68, 11.12], [0.0, 0.0, 13.0], [-5.68, 5.68, 14.89], [-3.75, 11.28, 16.8], [-5.68, 5.68, 18.48], [-7.19, 3.64, 20.41], [1.89, 5.68, 7.25], [-0.0, 3.79, 9.2], [1.9, 5.68, 11.12], [0.0, 3.79, 13.0], [1.89, 5.68, 14.89], [-0.09, 3.75, 16.8], [1.6, 5.83, 18.77], [-0.15, 3.4, 20.41], [-1.89, 1.89, 7.25], [-0.0, 7.58, 9.2], [-1.89, 1.89, 11.12], [0.0, 7.58, 13.0], [-1.89, 1.89, 14.89], [0.0, 7.58, 16.62], [-2.05, 1.6, 18.77], [0.0, 7.58, 21.4], [-3.79, 9.47, 32.86], [-4.74, 2.83, 32.99], [-6.63, 3.79, 31.07], [-1.9, 8.52, 31.07], [-4.74, 2.84, 30.96], [-6.63, 3.78, 28.97], [-1.89, 8.53, 28.97], [-3.79, 9.47, 28.9], [-4.75, 2.83, 26.86], [-6.64, 3.79, 26.84], [-1.88, 8.5, 26.87], [-3.79, 9.47, 24.81], [-6.64, 3.8, 24.72], [-1.9, 8.52, 24.79], [-4.86, 2.78, 22.79], [-6.74, 3.74, 22.63], [-1.78, 8.39, 22.71], [-5.68, 5.68, 32.86], [-2.85, 6.62, 32.99], [-4.73, 7.58, 31.07], [-3.79, 4.73, 31.07], [-2.84, 6.63, 30.96], [-4.73, 7.57, 28.97], [-3.79, 4.74, 28.97], [-5.68, 5.68, 28.9], [-2.84, 6.61, 26.86], [-4.72, 7.57, 26.84], [-3.79, 4.72, 26.84], [-5.68, 5.68, 24.77], [-4.72, 7.56, 24.72], [-3.8, 4.72, 24.72], [-2.78, 6.5, 22.79], [-4.62, 7.62, 22.63], [-3.74, 4.62, 22.63], [-0.0, 7.58, 32.86], [-0.95, 0.93, 32.99], [-2.84, 1.89, 31.07], [1.89, 6.63, 31.07], [-0.95, 0.94, 30.96], [-2.84, 1.89, 28.97], [1.9, 6.63, 28.97], [-0.0, 7.57, 28.9], [-0.95, 0.96, 26.86], [-2.86, 1.89, 26.87], [1.89, 6.64, 26.87], [0.0, 7.57, 24.86], [-2.84, 1.9, 24.79], [1.91, 6.63, 24.79], [-1.0, 1.07, 22.8], [-2.97, 1.78, 22.71], [1.78, 6.76, 22.71], [-1.89, 3.79, 32.86], [0.94, 4.72, 32.99], [-0.95, 5.68, 31.07], [-0.0, 2.84, 31.07], [0.95, 4.73, 30.96], [-0.94, 5.68, 28.97], [0.0, 2.84, 28.97], [-1.89, 3.78, 28.9], [0.97, 4.74, 26.86], [-0.93, 5.69, 26.87], [0.0, 2.85, 26.84], [-1.89, 3.79, 24.81], [-0.94, 5.67, 24.79], [0.02, 2.85, 24.72], [1.07, 4.79, 22.79], [-0.81, 5.8, 22.71], [-0.05, 2.95, 22.63]], "largest_force_eV_per_A": 0.046}, "run_times": ["structure search with the learned potential PET-MAD and D3 (108 atoms): 241 s on 16 vCPUs (AMD EPYC).", "r²SCAN+rVV10 relaxation of a slab in our DFT code, 7 runs (40 to 108 atoms): 25 to 466 s each on 16 vCPUs (AMD EPYC, Intel Xeon).", "r²SCAN+rVV10 single point of a slab in our DFT code, 7 runs (40 to 108 atoms): 16 to 310 s each on 16 vCPUs (AMD EPYC, Intel Xeon)."]}